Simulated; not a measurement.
{"formula": "Mg2GeSiN4", "space_group": "Pmn2_1", "property": "quasiparticle band gap", "method": {"name": "G₀W₀ from r²SCAN, without phonons or spin–orbit coupling, but for the values that name the coupling", "program": "dft", "known_error": "In our tests on 44 semiconductors without heavy atoms, none an oxide, G₀W₀ from r²SCAN missed the measured band gap by 0.15 eV on average, and was more often too wide."}, "notes": ["For the gap with spin–orbit coupling, each band edge is moved as the coupling moves it in r²SCAN.", "Excitons absorb light below this gap: by some tens of meV in a covalent semiconductor, by up to several tenths of an eV in an oxide, and by 1 to 4 eV where molecular ions or separate groups, such as NO₂⁻ or VO₄³⁻, hold them.", "The DFT code gives the quasiparticle levels, and our own scripts extrapolate them in plane waves and k-points and interpolate them onto a denser mesh of k-points."], "caution": "Some of these results are doubtful; see the notes after them.", "values": {"band_gap_eV": 4.56, "gap_type": "direct, or nearly so", "valence_top_at": "Γ", "conduction_bottom_at": "Γ", "least_direct_gap_eV": 4.56, "numerical_error_eV": 0.06, "quasiparticle_weight_at_valence_top": 0.79, "quasiparticle_weight_at_conduction_bottom": 0.83, "gap_between_the_same_states_in_r²SCAN_eV": 3.07, "gap_between_the_same_states_with_bare_exchange_eV": 11.5, "band_gap_with_spin_orbit_eV": 4.56, "least_direct_gap_with_spin_orbit_eV": 4.56}, "structure": {"cell": {"a": 6.137, "b": 5.701, "c": 5.083}, "sites": [["Mg", "4b", 0.2497, 0.1688, 0], ["Ge", "2a", 0, 0.3494, 0.4904], ["Si", "2a", 0, 0.6569, 0.99], ["N", "2a", 0, 0.377, 0.1261], ["N", "2a", 0, 0.6393, 0.6488], ["N", "4b", 0.2395, 0.8121, 0.0858]], "relaxed_in": "r²SCAN", "starting_structure": "a calculated one from the Alexandria database"}, "ground_state": {"method": "r²SCAN", "program": "dft", "energy_above_hull_meV_per_atom": 55, "band_gap_eV": 3.07, "magnetic_order": "none"}, "notes_on_the_results": {"notes": ["Other k-points, in another valley or along a flat band, lie so near an edge in energy that whether the gap is direct is too close to tell.", "On 32 k-points, with the screening and the empty bands cut off at 100 eV, G₀W₀'s gap is an unconverged 4.32 eV. Extrapolating the mesh, from 16 and 32 points, changes that by 0.00 eV. Extrapolating the basis, by runs with harder PAW files and cutoffs of up to 260 eV on a coarser mesh, and by a remainder that is fitted to higher cutoffs in small cells, changes it by +0.24 eV. The numerical error is about ±0.06 eV, mostly from the basis.", "Spin–orbit coupling changes r²SCAN's gap by under 0.02 eV."]}, "run_times": {"this_property": ["G₀W₀@r²SCAN quasiparticle energies with their ground state, 6 runs (16 atoms): from 33 s (2 k-points, 462 bands, 100 eV screening cutoff) to 11 min (32 k-points, 462 bands, 100 eV screening cutoff) on 4 vCPUs (Intel Xeon), summing to 25 min.", "r²SCAN single point with band energies, 2 runs (16 atoms, 54 k-points): 8 s (bands at 1 k-point) and 9 s (bands at 7 k-points) on 4 vCPUs (Intel Xeon).", "r²SCAN+SOC single point with band energies (16 atoms, 54 k-points, with a search for the band edges): 1.9 min on 16 vCPUs (Intel Xeon).", "Together these used 2.2 vCPU-hours."]}}